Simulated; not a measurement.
{"film": "amorphous InGaZnO₄ (cooled at 3 K/ps)", "defect": "one added H", "series": "Added H atoms in amorphous InGaZnO₄ (cooled at 3 K/ps), from site to site", "method": "Plane-wave PAW DFT in our DFT code, at the one k-point (¼, ¼, ¼) and at the film's own fixed lattice. r²SCAN found the structures, with the middle of a smooth cutoff at 330 eV in the searches and then at 540 eV. HSE06, DD-PBE0 and HISS are single points at those structures, at 510 eV. DD-PBE0 has 1/ε∞ = 0.275 of exact exchange, by the film's calculated ε∞, and HISS is a double range-separated hybrid. An even number of electrons was relaxed without spin, and then tested for a lower magnetic state in r²SCAN, but in the hybrids only at saddles with a narrow gap. \"HSE06, relaxed\" is no single point, but has each structure converged again in HSE06. At each charge DFT relaxed starting structures about the site, and for a full shell that stayed there a learned potential proposed more. The lowest form at the site was taken, which needn't be the lowest in the cell. Where hops were searched, it then settled, step by step, into any lower minimum that it reaches with its electrons kept, either over less than 0.2 eV or, if that minimum is no hop away, by a way no higher than its lowest hop. Values are for the settled form unless they say otherwise. H was searched throughout one sphere, of radius 3.5 Å about an O, so its forms lie at different places. At +1 it's a hydroxyl. At −1 it was searched as H⁻ on metal, and separately as a hydroxyl beside two electrons that metals trap within 4.2 Å of the H, and a level takes the lower of those in each method unless it says otherwise. That second search mostly began by drawing two metals together as the O between them made way. It had no learned potential, hops or settling, so how fast its form arises is unknown, and charge 0 wasn't started from it. A hop moves an O or H by over 1.5 Å to another site, or changes what an H is bonded to. It keeps any trapped electrons at every minimum and saddle on its way, and in r²SCAN has a barrier back of at least 0.15 eV. Its barrier is r²SCAN's highest saddle over the start, with no zero-point energy or correction for images. Where it has several, those within 0.1 eV of that one were tested too, and some lower ones, as where its prefactor is large. Its rate adds the waiting time over any of them that lengthens the wait by a quarter or more in some method. An untested one may still be the slowest. A rate is along that one way, and counts no time in any minimum but the start. A hop's end may fall further. A single hop may be undone, so these aren't the activation energies of diffusion. Climbing-image nudged elastic bands (NEBs) ran towards the likeliest neighbouring minima. A saddle was sought at each hump, and any that converged was relaxed down both sides, until saddles, or NEBs with no hump, joined the two ends, or a few rounds had run. The lowest hops found are given, with each sort of end in turn. Rates are from harmonic transition-state theory with quantum modes and no thermal expansion, times Skodje and Truhlar's tunnelling factor for a parabolic barrier. A prefactor is one saddle's rate divided by exp(−barrier/kT), so it includes the zero-point energy, which the barrier leaves out. Every method's rate has r²SCAN's prefactor, in which any other mode within 15 cm⁻¹ of zero counts as 15. The modes are the whole cell's, at the lower cutoff. Structures and charges are r²SCAN's. In, Ga and Zn count as bonded to O within 2.65, 2.35 and 2.5 Å, and to H within 2.45, 2.2 and 2.25. A bond to O is broken or made if it passes that by 0.15 Å on both sides. Coordinates are in Å from the O, the vacant site, the H or the middle of two H.", "film's_making": "The film is modelled by 8 cubic, periodic and stoichiometric cells of 168 atoms, with no surface and no hydrogen of their own. A learned potential cooled each from a melt, at 3 K/ps from 1,900 to 700 K, at no pressure. r²SCAN relaxed the cells to zero pressure, though a cube keeps a shear stress of about 1 GPa, and aged them: it put a vacancy (neutral, and +2) or a proton at each O, or a hydride beside each metal atom, relaxed, undid that and relaxed again, and kept any form that was over 0.04 eV lower with no O–O or metal–metal bond. A wider search can still find lower ones. A sputtered or ALD film isn't made so, and its structure may differ.", "known_errors": "At 34 sites r²SCAN's search was repeated with twice the effort and another seed. Of their 50 lowest barriers, 37 stayed within 0.05 eV. The rest moved by a median of 24%, and three several-fold, mostly as the defect began in another form. At the full cutoff and with opposite finite differences, 12 hops' r²SCAN prefactors moved by 0.08 of a decade (root mean square; 20%), but the harmonic approximation itself wasn't tested. Converged again in cells eight times as large, in r²SCAN at the lower cutoff, 61 barriers moved by 0.10 eV (root mean square; 12% of their mean), and most where the defect rearranges the film widely. Nine more had saddles whose filled level lay over r²SCAN's conduction edge or within 0.3 eV of it, and at least four of those ionised. Even with their electrons kept at the defect, the nine fell by 25% on average (17% in HSE06 at those structures), and two by over 75%. At the same structures, 31 r²SCAN barriers differed in VASP by 0.05 eV (root mean square; 6%). Against the RPA at the same structures, 36 barriers of defects with H were on average 12% lower in r²SCAN, and 7 to 8% in HSE06 and DD-PBE0, while HISS's scattered by 12%. For 24 of bare vacancies, the root mean square difference was 5% in HSE06 and DD-PBE0, 10% in r²SCAN and 14% in HISS. ", "lab_check": "We found no measurement of single hops in a film, or of H⁻'s, so only H⁺'s long-range diffusion was tested. For H⁺ in crystalline In₂O₃, HSE06's diffusivity at 450 °C was 6 times the measured one, within our bar of 30 times, but its activation energy was 44% (0.21 eV) too high, which misses our bar of 25%. In amorphous InGaZnO₄, HSE06's diffusivity (a geometric mean of eight cells) was off from four measured ones by a factor of 12 (from the logarithms' root mean square), within the bar of 30, being about 12 times too low at 100 °C and 19 times too high at 400. Its activation energy was 54% (0.44 eV) over the slope through those four, which misses the bar of 25%, and the other methods' were 46 to 68% over. The search was widened after the first comparison, in which HSE06 had a factor of 14 and 61%. The four are from one study, by way of a later paper's figure, of films rich in H whose ratio we took to be 1:1:1, and don't lie on one line: deuterium's slope up to 200 °C is 0.89 eV, and H's from 300 °C is 1.29. In crystalline ZnO, where we set no bar as measured slopes disagree, HSE06's diffusivity at 300 °C was about 85 times two measured ones, which traps may lower. Models of films' anneals and transistors' drift that were built on like calculations have missed their tests against measurements.", "cell": {"atoms": "In24 Ga24 Zn24 O96", "side_Å": 12.88, "film's_density_g/cm³": 5.88}, "site": "cell 5, site 73, an O that was chosen at random, apart from its cell's others", "charges": [{"charge": "+1", "start": {"hydrogen_is": "a hydroxyl", "hydrogen": [{"nearest_O_Å": 1.032, "next_O_Å": 1.5, "between_those_O_Å": 2.52, "nearest_O's_metals": "Zn at 1.90 Å (4 O), Zn at 1.95 Å (4 O), Zn at 2.03 Å (5 O)", "Bader_charge_e": 0.63}]}, "search": "15 relaxations at neighbouring places, 40 NEBs and 46 saddles", "hops": [{"hop": "the proton moves to another O", "saddles_on_the_way": 2, "H_moves_Å": [2.26], "film's_change": {"furthest_move": "Zn by 0.74 Å", "move_over_0.5_Å": "1 Zn and 1 O", "bonds_broken": "1 Zn–O", "bonds_made": "1 Zn–O"}, "saddle": {"its_unstable_mode_moves_most": "H", "hydrogen": [{"nearest_O_Å": 1.186, "next_O_Å": 1.26, "between_those_O_Å": 2.43, "nearest_O's_metals": "Zn at 1.89 Å (4 O), Zn at 2.00 Å (4 O), Zn at 2.16 Å (5 O)", "Bader_charge_e": 0.61}], "atoms_within_3.5_Å_of_the_moving_H_xyz": "H 0.00 0.00 0.00; O -0.70 -0.81 0.50; O 0.67 1.02 -0.32; Zn 0.80 -0.89 1.82; Zn -2.09 -0.53 -0.74; Zn -0.01 1.99 1.37; In 0.11 1.96 -2.12; O 2.38 -1.48 0.96; O 0.14 0.64 2.91; O -1.82 1.01 -2.18; O 0.55 -2.69 -1.56; Ga 2.16 -2.17 -0.79; Zn 2.35 2.16 -0.09; O -1.75 2.51 0.99; Zn -2.70 0.90 1.51; Zn -1.38 -2.67 1.39", "imaginary_wavenumber_cm⁻¹": 734}, "end": {"hydrogen_is": "a hydroxyl", "hydrogen": [{"nearest_O_Å": 0.986, "next_O_Å": 1.8, "between_those_O_Å": 2.71, "nearest_O's_metals": "Zn at 2.10 Å (4 O), Zn at 2.13 Å (4 O), In at 2.13 Å (5 O)", "Bader_charge_e": 0.6}]}, "end_over_the_start_eV": {"r²SCAN": 0.47, "HSE06": 0.51, "DD-PBE0": 0.52, "HISS": 0.59, "HSE06, relaxed": 0.51}, "barrier_eV": {"r²SCAN": 0.68, "HSE06": 0.73, "DD-PBE0": 0.75, "HISS": 0.86, "HSE06, relaxed": 0.73}, "barrier's_range_across_methods": {"eV": 0.18, "percent_of_their_mean": 24}, "zero-point_change_eV": -0.16, "other_saddles_that_slow_it": [{"over_r²SCAN's_highest_eV": {"r²SCAN": -0.03, "HSE06": -0.04, "DD-PBE0": -0.05, "HISS": -0.09}, "imaginary_wavenumber_cm⁻¹": 302, "zero-point_change_eV": -0.05, "prefactor_THz": {"100 °C": 34.0, "250 °C": 33.0, "400 °C": 35.0}}], "rates": {"100 °C": {"prefactor_THz": 1100.0, "log10_of_the_rate_per_second": {"r²SCAN": 4.7, "HSE06": 4.2, "DD-PBE0": 4.1, "HISS": 3.0, "HSE06, relaxed": 4.1}, "range_in_decades": 1.8, "H's_rate_over_D's": 1.2}, "250 °C": {"prefactor_THz": 400.0, "log10_of_the_rate_per_second": {"r²SCAN": 7.2, "HSE06": 6.8, "DD-PBE0": 6.7, "HISS": 5.9, "HSE06, relaxed": 6.8}, "range_in_decades": 1.3, "H's_rate_over_D's": 1.3}, "400 °C": {"prefactor_THz": 250.0, "log10_of_the_rate_per_second": {"r²SCAN": 8.6, "HSE06": 8.3, "DD-PBE0": 8.2, "HISS": 7.6, "HSE06, relaxed": 8.2}, "range_in_decades": 1.0, "H's_rate_over_D's": 1.3}}, "notes": ["Its rates, and H's over D's (in r²SCAN), count the other saddle given too, while the barrier and the prefactor beside them are those of r²SCAN's highest alone. A height over it is from single points at both saddles, as the search left them, with spin tested only at a narrow gap. Relaxed HSE06 takes HSE06's."]}, {"hop": "the proton moves to another O", "saddles_on_the_way": 5, "H_moves_Å": [4.84], "film's_change": {"furthest_move": "Zn by 1.29 Å", "move_over_0.5_Å": "1 Zn, 1 In and 2 O", "bonds_broken": "2 In–O and 1 Zn–O", "bonds_made": "2 In–O and 4 Zn–O"}, "saddle": {"its_unstable_mode_moves_most": "H", "hydrogen": [{"nearest_O_Å": 0.989, "next_O_Å": 1.69, "between_those_O_Å": 2.59, "nearest_O's_metals": "Zn at 2.02 Å (5 O), In at 2.28 Å (6 O), In at 2.36 Å (6 O)", "Bader_charge_e": 0.58}], "atoms_within_3.5_Å_of_the_moving_H_xyz": "H 0.00 0.00 0.00; O -0.64 0.41 0.64; O 1.21 0.19 -1.16; Zn 1.00 -1.73 -0.58; Zn -0.27 1.98 -0.59; O -0.90 -1.65 -1.20; In -2.33 -0.10 -0.79; In 1.15 0.47 2.17; O 2.12 -1.02 1.09; Zn 2.96 0.32 -0.35; O -1.62 1.73 -2.01; O 2.36 1.85 0.94; O -0.23 -3.20 0.79; Zn 1.48 0.28 -3.03; O -0.05 -0.86 3.29; O -1.64 3.01 0.57", "imaginary_wavenumber_cm⁻¹": 70}, "end": {"hydrogen_is": "a hydroxyl", "hydrogen": [{"nearest_O_Å": 0.968, "next_O_Å": 2.03, "between_those_O_Å": 2.86, "nearest_O's_metals": "Zn at 2.10 Å (4 O), Zn at 2.12 Å (5 O), In at 2.19 Å (6 O)", "Bader_charge_e": 0.58}]}, "end_over_the_start_eV": {"r²SCAN": 0.53, "HSE06": 0.58, "DD-PBE0": 0.59, "HISS": 0.7, "HSE06, relaxed": 0.61}, "barrier_eV": {"r²SCAN": 0.88, "HSE06": 0.89, "DD-PBE0": 0.89, "HISS": 0.98, "HSE06, relaxed": 0.92}, "barrier's_range_across_methods": {"eV": 0.1, "percent_of_their_mean": 11}, "zero-point_change_eV": -0.04, "other_saddles_that_slow_it": [{"over_r²SCAN's_highest_eV": {"r²SCAN": -0.01, "HSE06": -0.01, "DD-PBE0": -0.01, "HISS": -0.06}, "imaginary_wavenumber_cm⁻¹": 330, "zero-point_change_eV": -0.04, "prefactor_THz": {"100 °C": 37.0, "250 °C": 40.0, "400 °C": 45.0}}], "rates": {"100 °C": {"prefactor_THz": 40.0, "log10_of_the_rate_per_second": {"r²SCAN": 1.4, "HSE06": 1.4, "DD-PBE0": 1.3, "HISS": 0.3, "HSE06, relaxed": 1.0}, "range_in_decades": 1.1, "H's_rate_over_D's": 0.9}, "250 °C": {"prefactor_THz": 41.0, "log10_of_the_rate_per_second": {"r²SCAN": 4.8, "HSE06": 4.8, "DD-PBE0": 4.8, "HISS": 4.0, "HSE06, relaxed": 4.5}, "range_in_decades": 0.8, "H's_rate_over_D's": 0.9}, "400 °C": {"prefactor_THz": 44.0, "log10_of_the_rate_per_second": {"r²SCAN": 6.8, "HSE06": 6.7, "DD-PBE0": 6.7, "HISS": 6.1, "HSE06, relaxed": 6.5}, "range_in_decades": 0.6, "H's_rate_over_D's": 1.0}}, "notes": ["Its rates, and H's over D's (in r²SCAN), count the other saddle given too, while the barrier and the prefactor beside them are those of r²SCAN's highest alone. A height over it is from single points at both saddles, as the search left them, with spin tested only at a narrow gap. Relaxed HSE06 takes HSE06's."]}, {"hop": "the proton moves to another O", "saddles_on_the_way": 3, "H_moves_Å": [3.0], "film's_change": {"furthest_move": "Zn by 1.60 Å", "move_over_0.5_Å": "2 Zn and 4 O", "bonds_broken": "1 In–O and 3 Zn–O", "bonds_made": "5 Zn–O"}, "saddle": {"its_unstable_mode_moves_most": "H", "hydrogen": [{"nearest_O_Å": 1.177, "next_O_Å": 1.32, "between_those_O_Å": 2.48, "nearest_O's_metals": "Zn at 1.98 Å (5 O), Zn at 2.07 Å (5 O), Zn at 2.15 Å (4 O), Zn at 2.29 Å (5 O)", "Bader_charge_e": 0.61}], "atoms_within_3.5_Å_of_the_moving_H_xyz": "H 0.00 0.00 0.00; O 0.64 0.28 0.95; O -0.42 -0.31 -1.21; Zn 1.80 0.57 -0.62; Zn 0.33 -1.49 1.97; O -1.53 -1.43 1.38; In -1.65 -1.97 -0.81; Zn -0.76 1.91 1.74; Ga -0.48 1.02 -2.71; O -2.02 2.12 0.30; O 2.58 -1.30 -0.84; O 1.55 0.54 -2.60; Zn 2.49 0.24 2.04; O 0.05 2.61 -1.95; Zn -3.03 1.05 -0.84; In 1.21 -1.59 -2.69; O 2.63 2.24 -0.04; O 0.24 -3.10 -1.59", "imaginary_wavenumber_cm⁻¹": 941}, "end": {"hydrogen_is": "a hydroxyl", "hydrogen": [{"nearest_O_Å": 1.001, "next_O_Å": 1.71, "between_those_O_Å": 2.7, "nearest_O's_metals": "Ga at 2.04 Å (5 O), Zn at 2.16 Å (5 O), In at 2.18 Å (6 O)", "Bader_charge_e": 0.61}]}, "end_over_the_start_eV": {"r²SCAN": 0.1, "HSE06": 0.15, "DD-PBE0": 0.16, "HISS": 0.29, "HSE06, relaxed": 0.17}, "barrier_eV": {"r²SCAN": 0.89, "HSE06": 0.98, "DD-PBE0": 1.02, "HISS": 1.19, "HSE06, relaxed": 1.0}, "barrier's_range_across_methods": {"eV": 0.3, "percent_of_their_mean": 30}, "zero-point_change_eV": -0.18, "other_saddles_that_slow_it": [{"over_r²SCAN's_highest_eV": {"r²SCAN": -0.01, "HSE06": -0.1, "DD-PBE0": -0.14, "HISS": -0.26}, "imaginary_wavenumber_cm⁻¹": 330, "zero-point_change_eV": -0.04, "prefactor_THz": {"100 °C": 37.0, "250 °C": 40.0, "400 °C": 45.0}}], "rates": {"100 °C": {"prefactor_THz": 7700.0, "log10_of_the_rate_per_second": {"r²SCAN": 1.7, "HSE06": 1.6, "DD-PBE0": 1.6, "HISS": -0.2, "HSE06, relaxed": 1.4}, "range_in_decades": 1.9, "H's_rate_over_D's": 1.0}, "250 °C": {"prefactor_THz": 2100.0, "log10_of_the_rate_per_second": {"r²SCAN": 5.1, "HSE06": 5.0, "DD-PBE0": 5.0, "HISS": 3.8, "HSE06, relaxed": 4.9}, "range_in_decades": 1.4, "H's_rate_over_D's": 1.1}, "400 °C": {"prefactor_THz": 1100.0, "log10_of_the_rate_per_second": {"r²SCAN": 7.1, "HSE06": 7.0, "DD-PBE0": 6.9, "HISS": 6.0, "HSE06, relaxed": 6.9}, "range_in_decades": 1.0, "H's_rate_over_D's": 1.1}}, "notes": ["Its prefactor is unusually large, as the modes are much softer at the saddle. The harmonic rate may be too high.", "Its rates, and H's over D's (in r²SCAN), count the other saddle given too, while the barrier and the prefactor beside them are those of r²SCAN's highest alone. A height over it is from single points at both saddles, as the search left them, with spin tested only at a narrow gap. Relaxed HSE06 takes HSE06's."]}]}, {"charge": "−1", "start": {"hydrogen_is": "H on metal", "hydrogen": [{"nearest_O_Å": 2.766, "its_metals": "In at 1.70 Å (3 O)", "Bader_charge_e": -0.32}]}, "search": "43 relaxations at neighbouring places, 21 NEBs and 30 saddles", "hops": [{"hop": "H moves among the metals, but ends on the same ones", "saddles_on_the_way": 2, "at_the_highest": "a rearrangement on the way", "H_moves_Å": [2.12], "film's_change": {"furthest_move": "O by 2.24 Å", "move_over_0.5_Å": "2 O and 1 Ga", "bonds_broken": "1 In–O", "bonds_made": "1 In–O, 1 Ga–O and 1 Zn–O"}, "saddle": {"its_unstable_mode_moves_most": "O", "hydrogen": [{"nearest_O_Å": 2.401, "its_metals": "In at 1.70 Å (3 O), Zn at 2.19 Å (4 O)", "Bader_charge_e": -0.3}], "moving_O's_metals": "Ga at 1.78 Å (4 O), Ga at 1.79 Å (4 O)", "atoms_within_3.5_Å_of_the_moving_O_xyz": "O 0.00 0.00 0.00; Ga 1.71 -0.32 -0.40; Ga -1.19 0.95 -0.95; H 0.97 1.97 1.01; O -2.45 0.48 0.34; O 1.55 -2.10 -0.96; In -0.31 1.97 2.12; O 2.28 1.11 -1.45; O 2.71 -0.56 1.12; O -0.45 2.68 -1.36; O 0.36 -1.16 2.86; O -1.37 0.51 -2.75; Zn -2.82 -1.35 0.05; O -1.71 -2.72 0.59; Zn 1.48 2.82 -0.95", "imaginary_wavenumber_cm⁻¹": 101}, "end": {"hydrogen_is": "H on metal", "hydrogen": [{"nearest_O_Å": 2.392, "its_metals": "In at 1.74 Å (4 O)", "Bader_charge_e": -0.34}]}, "end_over_the_start_eV": {"r²SCAN": -0.46, "HSE06": -0.53, "DD-PBE0": -0.54, "HISS": -0.56, "HSE06, relaxed": -0.53}, "barrier_eV": {"r²SCAN": 0.51, "HSE06": 0.46, "DD-PBE0": 0.45, "HISS": 0.43, "HSE06, relaxed": 0.45}, "barrier's_range_across_methods": {"eV": 0.08, "percent_of_their_mean": 17}, "zero-point_change_eV": 0.02, "rates": {"100 °C": {"prefactor_THz": 2.4, "log10_of_the_rate_per_second": {"r²SCAN": 5.5, "HSE06": 6.2, "DD-PBE0": 6.2, "HISS": 6.5, "HSE06, relaxed": 6.3}, "range_in_decades": 1.1, "H's_rate_over_D's": 1.0}, "250 °C": {"prefactor_THz": 2.7, "log10_of_the_rate_per_second": {"r²SCAN": 7.5, "HSE06": 8.0, "DD-PBE0": 8.1, "HISS": 8.3, "HSE06, relaxed": 8.1}, "range_in_decades": 0.8, "H's_rate_over_D's": 1.0}, "400 °C": {"prefactor_THz": 2.9, "log10_of_the_rate_per_second": {"r²SCAN": 8.6, "HSE06": 9.0, "DD-PBE0": 9.1, "HISS": 9.2, "HSE06, relaxed": 9.1}, "range_in_decades": 0.6, "H's_rate_over_D's": 1.0}}}, {"hop": "from H on metal to a hydroxyl", "saddles_on_the_way": 1, "H_moves_Å": [2.64], "film's_change": {"furthest_move": "O by 1.00 Å", "move_over_0.5_Å": "1 O", "bonds_broken": "1 In–O"}, "saddle": {"its_unstable_mode_moves_most": "H", "hydrogen": [{"nearest_O_Å": 1.673, "its_metals": "In at 1.74 Å (3 O)", "Bader_charge_e": -0.07}], "atoms_within_3.5_Å_of_the_moving_H_xyz": "H 0.00 0.00 0.00; O -0.17 -1.14 -1.21; In -0.54 1.07 1.26; Ga -1.42 -0.04 -1.91; Ga 1.60 -1.39 -1.40; O -2.64 -0.52 -0.62; O -0.68 1.68 -2.26; O 2.47 -1.52 0.20; Zn 1.25 1.80 -1.92; O 0.11 -2.14 1.98; O 2.14 0.12 -2.35; O -1.39 0.18 2.99; O -2.50 2.08 0.76; O 2.37 2.44 -0.29; O 0.26 2.84 2.01", "imaginary_wavenumber_cm⁻¹": 362}, "end": {"hydrogen_is": "a hydroxyl", "hydrogen": [{"nearest_O_Å": 0.992, "next_O_Å": 1.75, "between_those_O_Å": 2.72, "nearest_O's_metals": "Ga at 1.86 Å (4 O), Ga at 1.92 Å (5 O)", "Bader_charge_e": 0.63}], "trapped_electrons": {"of_the_highest_filled_level": "In with 3 O has 41% (and gains 0.96 e)"}}, "end_over_the_start_eV": {"r²SCAN": -0.71, "HSE06": -0.86, "DD-PBE0": -0.84, "HISS": -0.78, "HSE06, relaxed": -0.87}, "barrier_eV": {"r²SCAN": 0.53, "HSE06": 0.49, "DD-PBE0": 0.49, "HISS": 0.5, "HSE06, relaxed": 0.48}, "barrier's_range_across_methods": {"eV": 0.05, "percent_of_their_mean": 10}, "zero-point_change_eV": 0.0, "rates": {"100 °C": {"prefactor_THz": 2.6, "log10_of_the_rate_per_second": {"r²SCAN": 5.2, "HSE06": 5.9, "DD-PBE0": 5.8, "HISS": 5.7, "HSE06, relaxed": 5.9}, "range_in_decades": 0.7, "H's_rate_over_D's": 1.4}, "250 °C": {"prefactor_THz": 2.4, "log10_of_the_rate_per_second": {"r²SCAN": 7.2, "HSE06": 7.7, "DD-PBE0": 7.7, "HISS": 7.6, "HSE06, relaxed": 7.7}, "range_in_decades": 0.5, "H's_rate_over_D's": 1.3}, "400 °C": {"prefactor_THz": 2.3, "log10_of_the_rate_per_second": {"r²SCAN": 8.4, "HSE06": 8.7, "DD-PBE0": 8.7, "HISS": 8.6, "HSE06, relaxed": 8.7}, "range_in_decades": 0.4, "H's_rate_over_D's": 1.2}}, "notes": ["At the end, in r²SCAN, the highest filled level lies over the conduction edge or within 0.3 eV of it, so in a larger cell the band may take its electrons."]}]}], "note_on_the_runs": "A run of rough relaxations has up to four, with the time of all and the steps of the longest.", "run_times": ["rough r²SCAN relaxations of a search, in our DFT code, 11 runs (169 atoms): 310 to 555 s each on 8 vCPUs (AMD EPYC).", "rough r²SCAN relaxations of a search, in our DFT code, 5 runs (169 atoms): 233 to 688 s each on 4 vCPUs (AMD EPYC).", "rough r²SCAN bands, with their saddles and descents, in our DFT code, 61 runs (169 atoms): 252 to 4,327 s each on 8 vCPUs (AMD EPYC, Intel Xeon).", "r²SCAN saddle search and single point, in our DFT code, 5 runs (169 atoms): 216 to 485 s each on 8 vCPUs (AMD EPYC, Intel Xeon).", "single points in HSE06, DD-PBE0, HISS, with the search for lower states, in our DFT code, 7 runs (169 atoms): 38 to 66 s each on one H100.", "HSE06 saddle search and single point, in our DFT code, 4 runs (169 atoms): 31 to 36 s each on one H100.", "r²SCAN relaxation and single point, in our DFT code, 5 runs (169 atoms): 193 to 258 s each on 8 vCPUs (AMD EPYC, Intel Xeon).", "HSE06 relaxation and single point, in our DFT code, 3 runs (169 atoms): 22 to 26 s each on one H100.", "the whole cell's rough r²SCAN force constants, by finite differences, in our DFT code, 7 runs (169 atoms): 182 to 279 s each on one H100.", "single points in HSE06, DD-PBE0, HISS, with the search for lower states, in our DFT code, 3 runs (169 atoms): 39 to 47 s each on one H200.", "HSE06 relaxation and single point, in our DFT code, 2 runs (169 atoms): 22 to 38 s each on one H200.", "the whole cell's rough r²SCAN force constants, by finite differences, in our DFT code, 2 runs (169 atoms): 168 to 187 s each on one H200.", "HSE06 saddle search and single point, in our DFT code (169 atoms): 27 s on one H200.", "single points in r²SCAN, HSE06, DD-PBE0, HISS, with the search for lower states, in our DFT code, 5 runs (169 atoms): 40 to 60 s each on one H100."]}